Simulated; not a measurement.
{"formula": "Cu3In2GaSe6", "space_group": "C2", "property": "orbital make-up of the electronic states", "method": {"name": "r²SCAN, with Löwdin's projections of the states", "program": "our DFT code", "known_error": "In our tests on 61 crystals, our DFT code and VASP agreed within 0.05 eV on a centre and 1 point on a share nine times in ten, but another choice of orbitals often changes a share by 10 to 60% of itself, and typically moves a centre by 0.1 eV, or by 0.3 for an early metal's d and 0.7 for a metal's p."}, "notes": ["Our DFT code projects the states on free atoms' orbitals, made orthogonal by Löwdin's method, and our own script averages over energy, so counts and shares are approximate.", "A shell's centre is the mean energy of the middle 80% of its filled states, over all its element's atoms, and its marks are the means around their 10% and 90% points. Its count includes its share of the bonds, so a formally empty shell has one too.", "Energies are from the valence-band top, and states are counted down to −12 eV, or −17 for In 5s, In 5p, Ga 4s, Ga 4p and Se 4p. A shell may have gaps between its marks, so its centre is a mean and needn't be a level. Weight in a distant band can pull a mark far out, and the centre too.", "The shares of the highest filled and the lowest empty state are means over any states that are degenerate with them. Those within 0.3 eV can differ, since a flatter band nearby can outweigh that state.", "These states are calculated without spin–orbit coupling, which would split In 5p and Se 4p.", "The remaining notes are on the crystal's structure and ground state.", "r²SCAN puts Cu's and Ag's filled d levels too high, so such a compound's gap is typically 0.6 to 1.1 eV too narrow, and can close."], "caution": "Some of these results are doubtful; see the notes after them.", "structure": {"cell": {"a": 8.107, "b": 11.491, "c": 12.828, "beta": 108.41}, "sites": [["Cu", "2a", 0, 0, 0], ["Cu", "2b", 0, 0.2508, 0.5], ["Cu", "4c", 0.1661, 0.502, 0.3288], ["Cu", "4c", 0.1717, 0.7517, 0.8412], ["In", "2a", 0, 0.501, 0], ["In", "2b", 0, 0.7516, 0.5], ["In", "4c", 0.1656, 1.0014, 0.3295], ["Ga", "4c", 0.1659, 0.2509, 0.8318], ["Se", "4c", 0.0745, 0.6287, 0.6802], ["Se", "4c", 0.0765, 0.8686, 0.1552], ["Se", "4c", 0.089, 0.3692, 0.1752], ["Se", "4c", 0.0968, 0.1321, 0.6652], ["Se", "4c", 0.2306, 0.3798, 0.4897], ["Se", "4c", 0.2326, 0.1303, -0.0034]], "relaxed_in": "r²SCAN", "starting_structure": "a calculated one from the Materials Project"}, "values": {"filled_shells": {"Cu 3d": {"electrons_per_atom": 9.8, "centre_eV": -1.8, "lower_mark_eV": -3.5, "upper_mark_eV": -0.8}, "In 5s": {"electrons_per_atom": 1.1, "centre_eV": -6.65, "lower_mark_eV": -12.5, "upper_mark_eV": -2.9}, "In 5p": {"electrons_per_atom": 1.5, "centre_eV": null, "lower_mark_eV": null, "upper_mark_eV": -1.7}, "Ga 4s": {"electrons_per_atom": 1.1, "centre_eV": -7.78, "lower_mark_eV": -14.2, "upper_mark_eV": -3.8}, "Ga 4p": {"electrons_per_atom": 1.7, "centre_eV": null, "lower_mark_eV": null, "upper_mark_eV": -2.1}, "Se 4p": {"electrons_per_atom": 4.6, "centre_eV": -3.74, "lower_mark_eV": -6.1, "upper_mark_eV": -1.0}}, "shares_within_0.3_eV_of_the_valence_band_top_percent": {"Se 4p": 48, "Cu 3d": 47, "In 5p": 1, "the rest": 3}, "shares_within_0.3_eV_of_the_conduction_band_bottom_percent": {"Se 4p": 24, "In 5s": 21, "Ga 4s": 8, "Cu 3d": 5, "the rest": 42}, "shares_of_the_highest_filled_state_percent": {"Se 4p": 53, "Cu 3d": 45, "the rest": 2}, "shares_of_the_lowest_empty_state_percent": {"In 5s": 24, "Se 4p": 15, "Ga 4s": 10, "Cu 3d": 1, "the rest": 51}}, "ground_state": {"method": "r²SCAN", "program": "our DFT code", "energy_above_hull_meV_per_atom": 4, "magnetic_order": "none"}, "notes_on_the_results": {"notes": ["Part of In 5p lies far down, among the s bands, which pull its lower mark down to −13.8 eV, and can pull its centre too, which comes out at −6.00 eV, so neither is given as a value.", "Part of Ga 4p lies far down, among the s bands, which pull its lower mark down to −13.8 eV, and can pull its centre too, which comes out at −6.43 eV, so neither is given as a value.", "At the conduction-band bottom the band is so light that few k-points lie near it, so the shares within 0.3 eV of it may be off by 10 points.", "The rest of the states lies in shells that aren't named, such as most elements' outer s, or in no orbital, as between the atoms. At the conduction-band bottom it is so large that the named shells are a poor description. Most metals' empty p shells aren't projected on, so their neighbours' counts and shares take in part of that weight."]}, "run_times": {"this_property": ["Our DFT code, r²SCAN single point with density of states (24 atoms, 75 k-points, 405-point k-mesh for the density of states): 4.1 min on 16 vCPUs (AMD EPYC)."]}}